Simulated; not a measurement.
{"material": "amorphous SiO₂/largely crystalline HfO₂ with an oxide layer of 50% Al and 50% Ca, at 3.6×10¹⁴ cations/cm²", "family": "thinner and thicker dipole layers between amorphous silica and largely crystalline hafnia", "design": {"dopant": "Al", "codopant": "Ca", "share": 50, "cations": 4}, "added_cations_1e14_per_cm2": {"Al": 1.81, "Ca": 1.81}, "method": "Learned potentials made this structure. NEP89 quenched the two films, and PET-MAD relaxed them, and then, with every mass set to 25 u, melted the middle of the stack at 5000 K, held it at 3200 K for 4.5 ps, cooled it to 1400 K in 9 ps and then to 100 K, and relaxed it. r²SCAN at 500 eV (PAW, Γ point, dipole correction) then relaxed it for up to 12 steps, towards 0.12 eV/Å. Atoms tagged 0 stayed where the potentials put them, and those tagged 2 moved as one body. The undoped stacks' and crystalline oxides' values were calculated beforehand in the DFT code, with the same PAW files. A threshold shift is the vacuum step of a blank, which is the same stack with a layer of HfO₂, less this stack's. The blank's layer has as many cations as this one. What HSE06 adds to the blank is taken from a blank with eight. No cell was tested for whether bonds still join the silica to the hafnia.", "check_against_measurements": "At this dose the method failed its check. With La, Al and Y, mean shifts from the blank were 0.165 V off, where predicting no shift gives 0.166, though the three came out in the measured order. From the stack with no layer, which wasn't the check's zero, they were 0.05 V off. The measured values were interpolated or scaled from other doses, and the other elements and quantities are unchecked at this one. Measured with Al alone, in other stacks: +40 mV for each 10¹⁴/cm² (Suarez-Segovia et al., IEEE Electron Device Letters), and +0.12 V for 0.56 nm of its oxide (Zheng et al., IEEE Transactions on Electron Devices, 2022). No measured shift was compared for Ca.", "limits": "There is no silicon channel, gate metal or fixed charge, and the layer was put at the interface by hand. The potentials have no explicit long-range electrostatics. PET-MAD's energies favour large dipoles more than r²SCAN's do, so it probably exaggerates differences between layers. The slab's free faces can set its gap. The melt's height is fixed by an assumed volume for each oxide, which the added thickness mostly repeats.", "note": "This is one small glass. Its step scatters from glass to glass by 0.6 to 1.2 V, depending on the layer, so only the mean of many is a prediction. A state's shares are as the DFT code divides it among the atoms, and another division would give other shares.", "zero_of_the_shifts": "The blank only adds HfO₂ to HfO₂, which should shift nothing, yet its vacuum step lies 0.21 ± 0.05 V from that of the stack with no layer, for an unknown cause. So the zero of these shifts is unsure by about that much, and those from the blank were mostly more negative than the measured ones.", "threshold_shift_of_all_cells_V": {"mean": -0.305, "standard_error": 0.076, "cells": 128, "mean_from_the_stack_with_no_layer": -0.091}, "r2SCAN": {"vacuum_step_hafnia_less_silica_eV": -1.712, "slab_gap_eV": 4.189, "highest_filled_state_shares": {"O": 0.94, "Si": 0.03, "Hf": 0.02, "Al": 0.0, "Ca": 0.01}, "lowest_empty_state_shares": {"O": 0.39, "Si": 0.0, "Hf": 0.61, "Al": 0.0, "Ca": 0.0}, "threshold_shift_V": -0.368, "largest_force_left_eV_per_angstrom": 0.086, "dopants": {"Al": {"effective_coordination_number": 3.93, "oxygen_bond_angstrom": 1.793, "share_of_its_oxygens_on_Si": 0.71, "share_of_its_oxygens_on_Hf": 0.29}, "Ca": {"effective_coordination_number": 4.67, "oxygen_bond_angstrom": 2.337, "share_of_its_oxygens_on_Si": 0.5, "share_of_its_oxygens_on_Hf": 0.62}}, "Si_O_Si_bridges": 43, "oxygens_on_one_Si": 10, "O_O_bonds": 0}, "structure_from_the_learned_potentials": {"cell_angstrom": [10.5, 10.5, 28.0], "elements": "O O O O O Si O Si O O O O Si O Si O Si O Si O O O O Si O Si Si Si O Si O O O Si O Si Si O Si Si O O Si O O Si O Si O O O O O O O Si Si O O O O Si O O O O O O Si O O Si O Hf O O O O Hf Hf O O Hf O O Hf O O Hf O Hf O O O O O Hf O Hf O O O O O O O Hf O O O Hf Hf Hf O O Hf O Hf Hf O O O Hf Hf Hf O O O O O O Hf Hf Hf O O Hf O O O O O O Hf Al O O O O O Al Ca Ca", "tags": "000101110101011001100000000101101110000000101101110011000101111110111101122221211211221121212222121122221221211221121212221111222112111211111212111111111", "positions_angstrom": [[1.98, 3.914, 8.127], [7.871, 2.614, 8.245], [5.545, 5.747, 6.749], [5.448, 8.128, 10.727], [4.013, 0.08, 6.168], [1.631, 1.073, 12.177], [4.009, 6.078, 10.04], [1.866, 4.008, 11.447], [9.98, 6.447, 5.367], [9.239, 2.03, 12.915], [4.756, 4.007, 8.516], [6.717, 1.726, 11.432], [0.583, 4.335, 8.856], [7.061, 9.879, 9.98], [3.974, 7.455, 10.948], [0.914, 9.46, 9.106], [7.845, 2.907, 6.63], [1.175, 2.602, 11.889], [2.357, 9.999, 9.592], [8.814, 4.104, 6.108], [8.344, 1.584, 5.794], [6.611, 7.559, 8.426], [1.002, 4.284, 5.713], [5.262, 9.753, 6.785], [1.362, 9.98, 6.592], [8.335, 0.04, 6.316], [10.143, 5.045, 6.207], [9.413, 0.467, 13.294], [5.351, 8.254, 6.161], [7.007, 3.356, 11.484], [0.429, 0.163, 12.807], [2.798, 0.661, 8.42], [10.099, 4.318, 14.024], [7.683, 0.441, 11.02], [3.391, 0.713, 17.615], [9.176, 7.733, 6.005], [5.084, 4.227, 6.947], [10.095, 8.07, 7.302], [2.203, 3.553, 6.539], [0.196, 9.522, 7.658], [6.27, 3.27, 6.379], [4.989, 9.603, 8.372], [3.466, 0.313, 14.439], [9.394, 0.018, 7.572], [8.922, 1.094, 10.21], [4.45, 4.511, 10.032], [2.123, 1.965, 6.234], [3.715, 3.165, 15.201], [8.265, 10.207, 12.368], [3.266, 3.654, 10.714], [6.756, 10.362, 6.656], [8.835, 9.25, 5.388], [4.297, 4.308, 14.244], [4.467, 9.618, 14.398], [10.26, 2.956, 9.029], [2.582, 0.539, 6.821], [6.294, 7.138, 6.878], [3.044, 8.612, 10.194], [7.734, 7.048, 6.198], [3.782, 7.042, 12.495], [8.272, 3.654, 10.534], [8.879, 3.327, 13.784], [5.744, 4.229, 11.004], [2.079, 4.838, 12.81], [2.145, 0.466, 10.815], [10.331, 5.324, 7.81], [4.361, 1.628, 15.086], [0.938, 4.831, 10.36], [8.833, 2.538, 9.514], [2.949, 1.041, 13.092], [3.7, 4.014, 6.13], [6.031, 8.783, 9.376], [8.214, 2.895, 15.171], [1.679, 7.507, 21.105], [5.177, 0.824, 22.633], [10.429, 1.137, 20.807], [5.176, 3.631, 22.571], [3.218, 5.6, 17.618], [8.68, 2.257, 21.1], [5.274, 1.304, 17.237], [2.098, 0.214, 15.341], [1.677, 0.824, 22.628], [3.638, 3.912, 18.595], [6.707, 0.025, 16.524], [5.18, 8.884, 22.579], [5.18, 7.508, 21.11], [4.223, 3.27, 16.758], [5.307, 10.299, 18.677], [3.43, 10.172, 22.205], [1.64, 7.782, 18.937], [10.431, 10.174, 22.203], [4.931, 6.634, 15.178], [3.428, 1.138, 20.813], [8.679, 6.071, 22.63], [5.174, 6.07, 22.633], [6.933, 8.916, 20.628], [1.605, 1.267, 16.91], [10.429, 6.39, 20.811], [8.42, 1.262, 16.454], [5.108, 7.832, 18.976], [1.677, 6.07, 22.626], [3.428, 6.391, 20.81], [1.675, 3.631, 22.566], [6.928, 6.392, 20.818], [1.245, 10.251, 18.144], [3.422, 3.66, 20.616], [10.426, 4.92, 22.195], [3.401, 8.087, 16.987], [10.428, 8.911, 20.625], [8.572, 7.789, 18.967], [10.3, 3.638, 18.431], [3.425, 4.921, 22.197], [5.178, 2.256, 21.104], [8.75, 5.004, 18.29], [2.07, 6.056, 15.01], [6.93, 10.174, 22.209], [6.897, 2.505, 17.139], [1.678, 2.256, 21.097], [6.997, 9.243, 18.44], [1.682, 8.882, 22.574], [8.678, 3.632, 22.569], [10.424, 3.662, 20.612], [1.672, 6.716, 16.942], [5.031, 6.576, 17.355], [10.305, 8.911, 18.519], [10.309, 7.698, 16.904], [6.927, 3.665, 20.618], [6.929, 1.142, 20.819], [8.68, 8.883, 22.582], [6.681, 5.327, 16.965], [9.105, 0.211, 14.856], [6.927, 4.921, 22.202], [6.996, 3.948, 18.524], [3.396, 9.309, 18.517], [8.794, 10.244, 18.019], [8.684, 0.825, 22.63], [8.438, 6.588, 16.918], [5.154, 2.495, 18.999], [5.262, 5.08, 18.915], [6.802, 7.892, 16.991], [1.764, 2.774, 18.73], [3.438, 8.914, 20.623], [10.257, 2.128, 16.993], [8.68, 7.51, 21.11], [1.267, 4.557, 14.356], [2.079, 3.159, 15.24], [8.632, 2.567, 19.042], [8.111, 6.552, 15.053], [0.632, 5.067, 17.289], [7.534, 3.929, 12.941], [3.632, 6.094, 14.007], [6.55, 4.939, 14.78], [6.296, 8.545, 14.79]]}, "structure_after_r2SCAN": {"cell_angstrom": [10.5, 10.5, 28.0], "elements": "O O O O O Si O Si O O O O Si O Si O Si O Si O O O O Si O Si Si Si O Si O O O Si O Si Si O Si Si O O Si O O Si O Si O O O O O O O Si Si O O O O Si O O O O O O Si O O Si O Hf O O O O Hf Hf O O Hf O O Hf O O Hf O Hf O O O O O Hf O Hf O O O O O O O Hf O O O Hf Hf Hf O O Hf O Hf Hf O O O Hf Hf Hf O O O O O O Hf Hf Hf O O Hf O O O O O O Hf Al O O O O O Al Ca Ca", "tags": "000101110101011001100000000101101110000000101101110011000101111110111101122221211211221121212222121122221221211221121212221111222112111211111212111111111", "positions_angstrom": [[1.98, 3.914, 8.127], [7.871, 2.614, 8.245], [5.545, 5.747, 6.749], [5.437, 8.115, 10.698], [4.013, 0.08, 6.168], [1.39, 1.298, 12.137], [3.865, 6.211, 9.938], [1.752, 4.214, 11.435], [9.98, 6.447, 5.367], [9.047, 2.396, 12.96], [4.756, 4.007, 8.516], [6.58, 1.945, 11.349], [0.583, 4.335, 8.856], [6.974, 9.967, 10.057], [3.909, 7.576, 10.876], [0.914, 9.46, 9.106], [7.845, 2.907, 6.63], [0.993, 2.837, 11.84], [2.276, 10.127, 9.628], [8.814, 4.104, 6.108], [8.344, 1.584, 5.794], [6.611, 7.559, 8.426], [1.002, 4.284, 5.713], [5.262, 9.753, 6.785], [1.362, 9.98, 6.592], [8.335, 0.04, 6.316], [10.143, 5.045, 6.207], [9.182, 0.839, 13.383], [5.351, 8.254, 6.161], [6.898, 3.575, 11.385], [0.176, 0.473, 12.857], [2.798, 0.661, 8.42], [9.796, 4.793, 13.921], [7.536, 0.615, 11.049], [2.98, 1.311, 17.586], [9.176, 7.733, 6.005], [5.084, 4.227, 6.947], [10.095, 8.07, 7.302], [2.203, 3.553, 6.539], [0.196, 9.522, 7.658], [6.27, 3.27, 6.379], [4.989, 9.603, 8.372], [3.17, 0.745, 14.448], [9.394, 0.018, 7.572], [8.84, 1.206, 10.295], [4.34, 4.643, 9.967], [2.123, 1.965, 6.234], [3.375, 3.643, 15.145], [8.023, 10.526, 12.507], [3.177, 3.833, 10.753], [6.756, 10.362, 6.656], [8.835, 9.25, 5.388], [4.024, 4.754, 14.205], [4.191, 10.071, 14.5], [10.26, 2.956, 9.029], [2.582, 0.539, 6.821], [6.294, 7.138, 6.878], [3.064, 8.829, 10.236], [7.734, 7.048, 6.198], [3.643, 7.254, 12.42], [8.218, 3.792, 10.478], [8.624, 3.737, 13.729], [5.658, 4.463, 10.904], [1.851, 5.133, 12.746], [1.848, 0.616, 10.786], [10.331, 5.324, 7.81], [4.019, 2.112, 15.051], [0.868, 4.985, 10.295], [8.808, 2.62, 9.531], [2.741, 1.306, 13.005], [3.7, 4.014, 6.13], [6.038, 8.807, 9.374], [7.914, 3.413, 15.123], [1.239, 8.159, 21.016], [4.737, 1.476, 22.544], [9.989, 1.789, 20.717], [4.736, 4.283, 22.481], [2.789, 6.178, 17.511], [8.24, 2.909, 21.011], [4.878, 1.872, 17.203], [1.773, 0.729, 15.3], [1.237, 1.476, 22.539], [3.206, 4.513, 18.506], [6.349, 0.601, 16.532], [4.74, 9.536, 22.49], [4.74, 8.16, 21.02], [3.814, 3.806, 16.704], [4.895, 10.896, 18.636], [2.99, 10.825, 22.115], [1.22, 8.361, 18.845], [9.991, 10.827, 22.113], [4.592, 7.112, 15.123], [2.988, 1.79, 20.723], [8.239, 6.724, 22.541], [4.734, 6.722, 22.543], [6.493, 9.568, 20.538], [1.219, 1.83, 16.822], [9.989, 7.042, 20.721], [8.045, 1.842, 16.473], [4.664, 8.443, 18.875], [1.237, 6.723, 22.537], [2.988, 7.043, 20.721], [1.235, 4.283, 22.476], [6.488, 7.044, 20.728], [0.832, 10.813, 18.029], [2.982, 4.313, 20.526], [9.986, 5.572, 22.106], [2.964, 8.657, 16.882], [9.988, 9.563, 20.535], [8.148, 8.382, 18.87], [9.893, 4.239, 18.34], [2.985, 5.573, 22.107], [4.738, 2.909, 21.014], [8.339, 5.597, 18.221], [1.743, 6.533, 14.884], [6.49, 10.826, 22.119], [6.474, 3.103, 17.032], [1.238, 2.908, 21.008], [6.58, 9.84, 18.346], [1.242, 9.534, 22.485], [8.237, 4.285, 22.48], [9.984, 4.314, 20.523], [1.267, 7.288, 16.796], [4.625, 7.152, 17.255], [9.903, 9.484, 18.427], [9.904, 8.271, 16.807], [6.487, 4.317, 20.528], [6.489, 1.794, 20.73], [8.24, 9.535, 22.493], [6.297, 5.894, 16.87], [8.856, 0.704, 14.96], [6.487, 5.574, 22.112], [6.567, 4.543, 18.427], [2.978, 9.877, 18.422], [8.406, 10.842, 18.02], [8.244, 1.477, 22.54], [8.034, 7.168, 16.857], [4.745, 3.122, 18.923], [4.836, 5.692, 18.799], [6.391, 8.461, 16.909], [1.347, 3.391, 18.668], [2.997, 9.567, 20.534], [9.89, 2.716, 16.943], [8.24, 8.162, 21.021], [0.956, 5.023, 14.251], [1.74, 3.632, 15.158], [8.203, 3.165, 18.932], [7.712, 7.137, 14.979], [0.211, 5.652, 17.168], [7.31, 4.254, 12.83], [3.356, 6.492, 13.97], [6.282, 5.403, 14.683], [6.042, 8.971, 14.668]]}, "run_times": ["melt and quench of 2 cells with the learned potential PET-MAD, 64 runs (153 atoms): 3,004 to 7,152 s each on 4 vCPUs (AMD EPYC).", "r²SCAN relaxation, 128 runs (153 atoms): 80 to 699 s each on 16 vCPUs (AMD EPYC, Intel Xeon).", "HSE06 single point, 4 runs (153 atoms): 375 to 753 s each on 16 vCPUs (AMD EPYC, Intel Xeon)."]}